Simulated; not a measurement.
{"series": "Permittivity and gap: anatase TiO₂ with 4 Mg for Ti in 12 formula units, made neutral, in the lowest arrangement found, stress-free", "what_changes": "what makes it neutral", "about": "These values are gathered from the members' own records, and the series may have further members that aren't given here. A pair of members is compared in the methods that have both. The methods disagree on it if two put it in opposite orders, each by more than any stated margin, and it's otherwise too close to tell if one is within that margin. Signs are counted likewise. A percentage is null where the mean size is within the margin. Agreement between methods doesn't show that they're right.", "quantities": [{"quantity": "1000 over the mean static permittivity", "methods_and_checks": ["DFT in VASP at 0 K, in small ordered cells, from structures that the learned potential PET-MAD proposed. Each functional has its own relaxations. A ferroelectric cell's permittivity is that of one frozen domain. So a dopant or strain that makes it more polar can lower it here, and yet raise it at room temperature, by bringing the Curie point nearer. No such permittivity has a check against measurements. Of the checks against measurements that bear on such cells, r²SCAN+rVV10 passed 1 and missed 3, as the members' records say. It missed the check of changes with doping and alloying. A doped cell is one arrangement in one shape of cell, either of which can decide the sign of a change."], "members": [{"member": "8 Sb for Ti", "note": "As the cell repeats, its added Sb and Mg atoms form an endless network of sites under 4 Å apart. By formal charges, its ions' shifts give a polarisation in µC/cm² of 2.4 in r²SCAN+rVV10, 2.5 in PBEsol and 2.4 in the LDA. Its own record lists a doubt.", "r²SCAN+rVV10": 111.7, "PBEsol": 104.2, "LDA": 109.4}, {"member": "8 Ta for Ti", "note": "As the cell repeats, its added Ta and Mg atoms form an endless network of sites under 4 Å apart.", "r²SCAN+rVV10": 53.8, "PBEsol": 50.7, "LDA": 55.3}], "agreement": {"margin": 0.8, "all methods": {"on_each_member's_sign": {"agree": 2, "disagree": 0}, "on_each_pair's_order": {"agree": 1, "disagree": 0}}, "PBEsol against r²SCAN+rVV10": {"on_each_member's_sign": {"agree": 2, "disagree": 0}, "on_each_pair's_order": {"agree": 1, "disagree": 0}, "mean_difference": -5.3, "mean_absolute_difference_as_percent_of_the_mean_size": 6.4, "mean_absolute_difference_in_changes_between_members_as_percent_of_their_mean_size": 7.6}, "LDA against r²SCAN+rVV10": {"on_each_member's_sign": {"agree": 2, "disagree": 0}, "on_each_pair's_order": {"agree": 1, "disagree": 0}, "mean_difference": -0.4, "mean_absolute_difference_as_percent_of_the_mean_size": 2.3, "mean_absolute_difference_in_changes_between_members_as_percent_of_their_mean_size": 6.6}}}, {"quantity": "the permittivity between fields of ±1 MV/cm along the most polarisable axis", "methods_and_checks": ["DFT in VASP at 0 K, in small ordered cells, from structures that the learned potential PET-MAD proposed. Each functional has its own relaxations. Of the checks against measurements that bear on such cells, r²SCAN+rVV10 passed none and missed 1, as the members' records say. A doped cell is one arrangement in one shape of cell, either of which can decide the sign of a change."], "members": [{"member": "8 Sb for Ti", "note": "As the cell repeats, its added Sb and Mg atoms form an endless network of sites under 4 Å apart. Its own record lists a doubt.", "r²SCAN+rVV10": 9.47, "PBEsol": 10.3, "LDA": 9.7}, {"member": "8 Ta for Ti", "note": "As the cell repeats, its added Ta and Mg atoms form an endless network of sites under 4 Å apart.", "r²SCAN+rVV10": 23.0, "PBEsol": 24.5, "LDA": 22.5}], "agreement": {"margin": 0.7, "all methods": {"on_each_member's_sign": {"agree": 2, "disagree": 0}, "on_each_pair's_order": {"agree": 1, "disagree": 0}}, "PBEsol against r²SCAN+rVV10": {"on_each_member's_sign": {"agree": 2, "disagree": 0}, "on_each_pair's_order": {"agree": 1, "disagree": 0}, "mean_difference": 1.17, "mean_absolute_difference_as_percent_of_the_mean_size": 7.2, "mean_absolute_difference_in_changes_between_members_as_percent_of_their_mean_size": 5.0}, "LDA against r²SCAN+rVV10": {"on_each_member's_sign": {"agree": 2, "disagree": 0}, "on_each_pair's_order": {"agree": 1, "disagree": 0}, "mean_difference": -0.135, "mean_absolute_difference_as_percent_of_the_mean_size": 2.2, "mean_absolute_difference_in_changes_between_members_as_percent_of_their_mean_size": 5.4}}}, {"quantity": "the gap, in eV", "methods_and_checks": ["DFT in VASP at 0 K, in small ordered cells, from structures that the learned potential PET-MAD proposed. Each functional has its own relaxations, but for the hybrids and any G₀W₀, which are on the r²SCAN+rVV10 structures. Of the checks against measurements that bear on such cells, HSE06 passed 1 and missed none, as the members' records say. A doped cell is one arrangement in one shape of cell, either of which can decide the sign of a change."], "members": [{"member": "8 Sb for Ti", "note": "As the cell repeats, its added Sb and Mg atoms form an endless network of sites under 4 Å apart. Its own record lists a doubt.", "r²SCAN+rVV10": 1.7, "PBEsol": 0.95, "LDA": 1.14, "HSE06": 2.81, "dielectric-dependent hybrid": 3.6}, {"member": "8 Ta for Ti", "note": "As the cell repeats, its added Ta and Mg atoms form an endless network of sites under 4 Å apart.", "r²SCAN+rVV10": 3.9, "PBEsol": 3.42, "LDA": 3.36, "HSE06": 4.92, "dielectric-dependent hybrid": 5.49}], "agreement": {"margin": 0.02, "all methods": {"on_each_member's_sign": {"agree": 2, "disagree": 0}, "on_each_pair's_order": {"agree": 1, "disagree": 0}}, "PBEsol against r²SCAN+rVV10": {"on_each_member's_sign": {"agree": 2, "disagree": 0}, "on_each_pair's_order": {"agree": 1, "disagree": 0}, "mean_difference": -0.615, "mean_absolute_difference_as_percent_of_the_mean_size": 22.0, "mean_absolute_difference_in_changes_between_members_as_percent_of_their_mean_size": 12.3}, "LDA against r²SCAN+rVV10": {"on_each_member's_sign": {"agree": 2, "disagree": 0}, "on_each_pair's_order": {"agree": 1, "disagree": 0}, "mean_difference": -0.55, "mean_absolute_difference_as_percent_of_the_mean_size": 19.6, "mean_absolute_difference_in_changes_between_members_as_percent_of_their_mean_size": 0.9}, "HSE06 against r²SCAN+rVV10": {"on_each_member's_sign": {"agree": 2, "disagree": 0}, "on_each_pair's_order": {"agree": 1, "disagree": 0}, "mean_difference": 1.06, "mean_absolute_difference_as_percent_of_the_mean_size": 38.0, "mean_absolute_difference_in_changes_between_members_as_percent_of_their_mean_size": 4.1}, "dielectric-dependent hybrid against r²SCAN+rVV10": {"on_each_member's_sign": {"agree": 2, "disagree": 0}, "on_each_pair's_order": {"agree": 1, "disagree": 0}, "mean_difference": 1.75, "mean_absolute_difference_as_percent_of_the_mean_size": 62.3, "mean_absolute_difference_in_changes_between_members_as_percent_of_their_mean_size": 14.1}}}]}